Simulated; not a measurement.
{"series": "A free film of monoclinic (P2₁/c) HfO2 with (001) faces, with its lattice free, bare", "what_changes": "the thickness", "about": "These values are gathered from the members' own records, and the series may have further members that aren't given here. A pair of members is compared in the methods that have both. The methods disagree on it if two put it in opposite orders, each by more than any stated margin, and it's otherwise too close to tell if one is within that margin. Signs are counted likewise. A percentage is null where the mean size is within the margin. Agreement between methods doesn't show that they're right.", "quantities": [{"quantity": "the mean surface energy of its two faces, in J/m²", "methods_and_checks": ["Single points, in VASP unless another code is named, on r²SCAN+rVV10 structures that the learned potential PET-MAD searched, at 0 K with static nuclei. One-shot HSE06 is HSE06's energy and levels on r²SCAN+rVV10's orbitals, without self-consistency. r²SCAN+rVV10's bare surface energies, as means over Wulff shapes, against 17 measured on oxides, nearly all by calorimetry on powders: 28% off on average (our mark is 25%), and 7 are too large in size; the changes between them are 79% off (mark 50%), and 37 of 49 go the right way. This missed our marks. The measurements disagree too: monoclinic ZrO2 has 3.45 J/m² by its heat of solution (Radha et al., 2009), and 1.93 by that of adsorbing water (Drazin and Castro, 2015). r²SCAN+rVV10's shifts of the outer atoms, against 18 from diffraction on TiO2, Al2O3, MgO and ZnO: 64% off on average (our mark is 40%), and 12 are too large in size; 16 of 18 have the right sign. This missed our marks. A search with twice the effort, from another seed, found a lower form, by over 0.02 J/m², in 0 of 40 bare films that keep their phase. The largest gain was 0.00 J/m², or 0% of their mean surface energy. The records give the forms so found, but a film with no such start may have missed as much."], "members": [{"member": "2 layers", "note": "It has left its phase, as it was cut."}, {"member": "4 layers", "note": "It has left its phase, as it was cut."}, {"member": "6 layers", "r²SCAN+rVV10": 1.819, "r²SCAN": 1.571, "PBEsol": 1.509, "LDA": 1.757, "one-shot HSE06": 1.401, "HSE06": 1.397}, {"member": "8 layers", "r²SCAN+rVV10": 1.89, "r²SCAN": 1.633, "PBEsol": 1.568, "LDA": 1.817, "one-shot HSE06": 1.461, "HSE06": 1.456}], "agreement": {"margin": 0.02, "all methods": {"on_each_member's_sign": {"agree": 2, "disagree": 0}, "on_each_pair's_order": {"agree": 1, "disagree": 0}}, "r²SCAN against r²SCAN+rVV10": {"on_each_member's_sign": {"agree": 2, "disagree": 0}, "on_each_pair's_order": {"agree": 1, "disagree": 0}, "mean_difference": -0.252, "mean_absolute_difference_as_percent_of_the_mean_size": 13.6, "mean_absolute_difference_in_changes_between_members_as_percent_of_their_mean_size": 12.7}, "PBEsol against r²SCAN+rVV10": {"on_each_member's_sign": {"agree": 2, "disagree": 0}, "on_each_pair's_order": {"agree": 1, "disagree": 0}, "mean_difference": -0.316, "mean_absolute_difference_as_percent_of_the_mean_size": 17.0, "mean_absolute_difference_in_changes_between_members_as_percent_of_their_mean_size": 16.9}, "LDA against r²SCAN+rVV10": {"on_each_member's_sign": {"agree": 2, "disagree": 0}, "on_each_pair's_order": {"agree": 1, "disagree": 0}, "mean_difference": -0.0675, "mean_absolute_difference_as_percent_of_the_mean_size": 3.6, "mean_absolute_difference_in_changes_between_members_as_percent_of_their_mean_size": 15.5}, "one-shot HSE06 against r²SCAN+rVV10": {"on_each_member's_sign": {"agree": 2, "disagree": 0}, "on_each_pair's_order": {"agree": 1, "disagree": 0}, "mean_difference": -0.423, "mean_absolute_difference_as_percent_of_the_mean_size": 22.8, "mean_absolute_difference_in_changes_between_members_as_percent_of_their_mean_size": 15.5}, "HSE06 against r²SCAN+rVV10": {"on_each_member's_sign": {"agree": 2, "disagree": 0}, "on_each_pair's_order": {"agree": 1, "disagree": 0}, "mean_difference": -0.428, "mean_absolute_difference_as_percent_of_the_mean_size": 23.1, "mean_absolute_difference_in_changes_between_members_as_percent_of_their_mean_size": 16.9}}}, {"quantity": "the film's energy over the compound's usual crystal, in meV per cation", "methods_and_checks": ["Single points, in VASP unless another code is named, on r²SCAN+rVV10 structures that the learned potential PET-MAD searched, at 0 K with static nuclei. One-shot HSE06 is HSE06's energy and levels on r²SCAN+rVV10's orbitals, without self-consistency. r²SCAN+rVV10's bare surface energies, as means over Wulff shapes, against 17 measured on oxides, nearly all by calorimetry on powders: 28% off on average (our mark is 25%), and 7 are too large in size; the changes between them are 79% off (mark 50%), and 37 of 49 go the right way. This missed our marks. The measurements disagree too: monoclinic ZrO2 has 3.45 J/m² by its heat of solution (Radha et al., 2009), and 1.93 by that of adsorbing water (Drazin and Castro, 2015). r²SCAN+rVV10's shifts of the outer atoms, against 18 from diffraction on TiO2, Al2O3, MgO and ZnO: 64% off on average (our mark is 40%), and 12 are too large in size; 16 of 18 have the right sign. This missed our marks. A search with twice the effort, from another seed, found a lower form, by over 0.02 J/m², in 0 of 40 bare films that keep their phase. The largest gain was 0.00 J/m², or 0% of their mean surface energy. The records give the forms so found, but a film with no such start may have missed as much."], "members": [{"member": "2 layers", "note": "It has left its phase, as it was cut.", "r²SCAN+rVV10": 928.7, "r²SCAN": 748.4, "PBEsol": 699.0, "LDA": 884.9, "one-shot HSE06": 619.5, "HSE06": 618.8}, {"member": "4 layers", "note": "It has left its phase, as it was cut.", "r²SCAN+rVV10": 576.6, "r²SCAN": 479.3, "PBEsol": 448.5, "LDA": 545.3, "one-shot HSE06": 413.0, "HSE06": 412.1}, {"member": "6 layers", "r²SCAN+rVV10": 498.9, "r²SCAN": 430.8, "PBEsol": 413.7, "LDA": 481.8, "one-shot HSE06": 384.3, "HSE06": 383.2}, {"member": "8 layers", "r²SCAN+rVV10": 388.7, "r²SCAN": 335.8, "PBEsol": 322.6, "LDA": 373.8, "one-shot HSE06": 300.4, "HSE06": 299.4}], "agreement": {"margin": 8.0, "all methods": {"on_each_member's_sign": {"agree": 4, "disagree": 0}, "on_each_pair's_order": {"agree": 6, "disagree": 0}}, "r²SCAN against r²SCAN+rVV10": {"on_each_member's_sign": {"agree": 4, "disagree": 0}, "on_each_pair's_order": {"agree": 6, "disagree": 0}, "mean_difference": -99.7, "mean_absolute_difference_as_percent_of_the_mean_size": 16.7, "mean_absolute_difference_in_changes_between_members_as_percent_of_their_mean_size": 24.2}, "PBEsol against r²SCAN+rVV10": {"on_each_member's_sign": {"agree": 4, "disagree": 0}, "on_each_pair's_order": {"agree": 6, "disagree": 0}, "mean_difference": -127.0, "mean_absolute_difference_as_percent_of_the_mean_size": 21.3, "mean_absolute_difference_in_changes_between_members_as_percent_of_their_mean_size": 31.4}, "LDA against r²SCAN+rVV10": {"on_each_member's_sign": {"agree": 4, "disagree": 0}, "on_each_pair's_order": {"agree": 6, "disagree": 0}, "mean_difference": -26.8, "mean_absolute_difference_as_percent_of_the_mean_size": 4.5, "mean_absolute_difference_in_changes_between_members_as_percent_of_their_mean_size": 5.9}, "one-shot HSE06 against r²SCAN+rVV10": {"on_each_member's_sign": {"agree": 4, "disagree": 0}, "on_each_pair's_order": {"agree": 6, "disagree": 0}, "mean_difference": -169.0, "mean_absolute_difference_as_percent_of_the_mean_size": 28.2, "mean_absolute_difference_in_changes_between_members_as_percent_of_their_mean_size": 41.9}, "HSE06 against r²SCAN+rVV10": {"on_each_member's_sign": {"agree": 4, "disagree": 0}, "on_each_pair's_order": {"agree": 6, "disagree": 0}, "mean_difference": -170.0, "mean_absolute_difference_as_percent_of_the_mean_size": 28.4, "mean_absolute_difference_in_changes_between_members_as_percent_of_their_mean_size": 41.9}}}, {"quantity": "the film's gap, in eV", "methods_and_checks": ["Single points, in VASP unless another code is named, on r²SCAN+rVV10 structures that the learned potential PET-MAD searched, at 0 K with static nuclei. One-shot HSE06 is HSE06's energy and levels on r²SCAN+rVV10's orbitals, without self-consistency. The crystals' ionisation energies in HSE06, one-shot or self-consistent, against 9 from photoemission on oxides and GaN: 7% off on average (our mark is 10%), and 3 are too large in size; the changes between them are 71% off (mark 50%), and 24 of 27 go the right way. This missed our marks. A search with twice the effort, from another seed, found a lower form, by over 0.02 J/m², in 0 of 40 bare films that keep their phase. The largest gain was 0.00 J/m², or 0% of their mean surface energy. The records give the forms so found, but a film with no such start may have missed as much. One-shot gaps are wider than self-consistent ones by 10% in TiO2, 32% in CeO2, and within 5% of them in our other compounds that had both."], "members": [{"member": "2 layers", "note": "It has left its phase, as it was cut.", "r²SCAN+rVV10": 5.6, "one-shot HSE06": 6.9, "HSE06": 6.78}, {"member": "4 layers", "note": "It has left its phase, as it was cut.", "r²SCAN+rVV10": 5.18, "one-shot HSE06": 6.49, "HSE06": 6.36}, {"member": "6 layers", "r²SCAN+rVV10": 4.6, "one-shot HSE06": 5.85, "HSE06": 5.73}, {"member": "8 layers", "r²SCAN+rVV10": 4.46, "one-shot HSE06": 5.69, "HSE06": 5.56}], "agreement": {"margin": 0.05, "all methods": {"on_each_member's_sign": {"agree": 4, "disagree": 0}, "on_each_pair's_order": {"agree": 6, "disagree": 0}}, "one-shot HSE06 against r²SCAN+rVV10": {"on_each_member's_sign": {"agree": 4, "disagree": 0}, "on_each_pair's_order": {"agree": 6, "disagree": 0}, "mean_difference": 1.27, "mean_absolute_difference_as_percent_of_the_mean_size": 25.7, "mean_absolute_difference_in_changes_between_members_as_percent_of_their_mean_size": 7.3}, "HSE06 against r²SCAN+rVV10": {"on_each_member's_sign": {"agree": 4, "disagree": 0}, "on_each_pair's_order": {"agree": 6, "disagree": 0}, "mean_difference": 1.15, "mean_absolute_difference_as_percent_of_the_mean_size": 23.1, "mean_absolute_difference_in_changes_between_members_as_percent_of_their_mean_size": 7.3}}}, {"quantity": "the crystal's ionisation energy through the film's faces, as their mean, in eV", "methods_and_checks": ["Single points, in VASP unless another code is named, on r²SCAN+rVV10 structures that the learned potential PET-MAD searched, at 0 K with static nuclei. One-shot HSE06 is HSE06's energy and levels on r²SCAN+rVV10's orbitals, without self-consistency. The crystals' ionisation energies in HSE06, one-shot or self-consistent, against 9 from photoemission on oxides and GaN: 7% off on average (our mark is 10%), and 3 are too large in size; the changes between them are 71% off (mark 50%), and 24 of 27 go the right way. This missed our marks. A search with twice the effort, from another seed, found a lower form, by over 0.02 J/m², in 0 of 40 bare films that keep their phase. The largest gain was 0.00 J/m², or 0% of their mean surface energy. The records give the forms so found, but a film with no such start may have missed as much. One-shot gaps are wider than self-consistent ones by 10% in TiO2, 32% in CeO2, and within 5% of them in our other compounds that had both."], "members": [{"member": "2 layers", "note": "It has left its phase, as it was cut."}, {"member": "4 layers", "note": "It has left its phase, as it was cut."}, {"member": "6 layers", "r²SCAN+rVV10": 8.05, "one-shot HSE06": 8.79, "HSE06": 8.79}, {"member": "8 layers", "r²SCAN+rVV10": 7.93, "one-shot HSE06": 8.67, "HSE06": 8.66}], "agreement": {"margin": 0.05, "all methods": {"on_each_member's_sign": {"agree": 2, "disagree": 0}, "on_each_pair's_order": {"agree": 1, "disagree": 0}}, "one-shot HSE06 against r²SCAN+rVV10": {"on_each_member's_sign": {"agree": 2, "disagree": 0}, "on_each_pair's_order": {"agree": 1, "disagree": 0}, "mean_difference": 0.74, "mean_absolute_difference_as_percent_of_the_mean_size": 9.3, "mean_absolute_difference_in_changes_between_members_as_percent_of_their_mean_size": 0.0}, "HSE06 against r²SCAN+rVV10": {"on_each_member's_sign": {"agree": 2, "disagree": 0}, "on_each_pair's_order": {"agree": 1, "disagree": 0}, "mean_difference": 0.735, "mean_absolute_difference_as_percent_of_the_mean_size": 9.2, "mean_absolute_difference_in_changes_between_members_as_percent_of_their_mean_size": 8.3}}}, {"quantity": "the mean strain of the free lattice, in per cent", "methods_and_checks": ["Single points, in VASP unless another code is named, on r²SCAN+rVV10 structures that the learned potential PET-MAD searched, at 0 K with static nuclei. One-shot HSE06 is HSE06's energy and levels on r²SCAN+rVV10's orbitals, without self-consistency. It hasn't been checked against measurements. A search with twice the effort, from another seed, found a lower form, by over 0.02 J/m², in 0 of 40 bare films that keep their phase. The largest gain was 0.00 J/m², or 0% of their mean surface energy. The records give the forms so found, but a film with no such start may have missed as much."], "members": [{"member": "2 layers", "note": "It has left its phase, as it was cut.", "r²SCAN+rVV10": -1.45}, {"member": "4 layers", "note": "It has left its phase, as it was cut.", "r²SCAN+rVV10": -0.92}, {"member": "6 layers", "r²SCAN+rVV10": -1.19}, {"member": "8 layers", "r²SCAN+rVV10": -0.86}]}]}